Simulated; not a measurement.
{"material": "Zr₂Rh on CdS(0001)", "family": "metallic compounds on III–V and II–VI semiconductors", "design": {"semiconductor": "CdS", "face": "(0001)", "contact": "Zr2Rh"}, "name": "Zr₂Rh on CdS(0001)", "semiconductor": "CdS", "semiconductor_face": "(0001)", "contact": "Zr2Rh", "contact_structure": "relaxed from COD 1524522", "contact_space_group": "I4/mcm", "spin": "none, so any magnetic order is left out", "terminating_element": null, "segregated_element": null, "method": "Periodic cells of alternating semiconductor and contact, each with two interfaces and its own orientation of the contact, which takes the strain. The learned potential PET-MAD chose each cell's endings and arrangement. Our DFT code then relaxed all but the semiconductor's middle in r²SCAN (PAW, 480 eV). A barrier joins r²SCAN's Fermi level to the bulk's HSE06 band edges through the electrostatic potential in that middle, with spin–orbit coupling in the valence edge. It is the named face's, and the interface energy is the mean of that face's and the opposite one's. The interface energy is against the bulk semiconductor and the strained contact, whose strain energy is the learned potential's, at the chemical potentials given, which are in the middle of any range that is left free, and against the pure element for any added atoms. That with no reservoir has each cell at the potentials that favour it least, of those that the two crystals allow. A relaxation has settled once its forces are under 0.12 eV/Å and the next step promises under 0.03 eV, or once they are under 0.35 eV/Å and two steps have gained under 0.03 eV.", "check_against_measurements": {"summary": "This method failed its comparison with measurements on such contacts. Against 47 published barriers of cleanly laid contacts on III–V crystals, nearly all pure metals and two on an antimony-covered face, it was 0.30 eV off (root mean square), and 0.19 eV too low on average. The difference between two contacts on one crystal was 0.22 eV off, which is worse than the 0.17 eV of predicting none, though the difference between two semiconductors under one metal did beat that. These compounds, the ordered alloys and interface energies are unchecked. So these values are this method's, and aren't known to be a real contact's.", "properties": {}}, "notes": ["on this polar face the barrier is rough, as the potential's slope in the semiconductor's middle is followed in a straight line to the face", "every interface is clean and at 0 K; the search lets the outer 3 to 4 Å of each crystal mix, which for a reactive metal can take up most or all of the contact, as that may be only 11 Å thick", "the search is short and can miss the lowest arrangement, and the barriers have no image lowering or band bending", "the k-mesh is shifted to leave out the zone's centre, so states at a band's very edge aren't sampled; a negative barrier means that the Fermi level lies in the band, and its size is rough", "VASP supplied the band edges' small steps from the k-mesh to the true extrema, and the spin–orbit shift", "the search could add or remove outer atoms, so the element that meets the contact needn't be the one that usually ends this face", "the comparison with measurements above has no II–VI crystal; in a separate one, electron barriers on ZnS, ZnTe and CdTe were nearly 0.4 eV too low"], "caution": "Some of these results are doubtful; see the notes after them.", "electron_barrier_eV": -0.41, "hole_barrier_eV": 2.58, "hse06_band_gap_eV": 2.16, "interface_energy_J_per_m2": -1.04, "interface_energy_with_no_reservoir_J_per_m2": -0.15, "values_are": "means over the cells", "cells_without_a_result": 0, "barrier_standard_error_eV": 0.08, "barrier_standard_error_is": "from the 0.14 eV by which such a contact's cells usually scatter", "chemical_potentials_against_the_elements_eV": {"Cd": -0.81, "S": -0.81, "Zr": -0.44, "Rh": -0.89}, "cells": [{"contact_face": "(211)", "contact_strains_percent": [4.0, -5.8], "area_angstrom2": 90.4, "formula": "Cd42Rh19S52Zr39", "electron_barrier_eV": -0.39, "hole_barrier_eV": 2.56, "interface_energy_J_per_m2": -1.19, "rough_electron_barrier_at_the_opposite_face_eV": 0.31, "k_mesh": [4, 4, 1], "largest_force_eV_per_angstrom": 0.107, "relaxation_settled": true, "thickest_mixed_layer_angstrom": 2.3, "contact_atoms": 58, "contact_atoms_over_3.6_angstrom_from_the_semiconductors": 24, "structure_from_the_learned_potential": {"lattice_angstrom": [[-4.17, -7.223, 0.0], [8.341, -7.223, 0.0], [4.007, 0.269, 38.505]], "species": ["Zr", "Zr", "Zr", "Zr", "Zr", "Zr", "Rh", "Rh", "S", "Rh", "Rh", "Rh", "S", "Zr", "Zr", "S", "Zr", "Zr", "Zr", "Zr", "Zr", "S", "S", "S", "Cd", "S", "S", "Cd", "Cd", "Cd", "Cd", "Cd", "S", "S", "S", "S", "S", "S", "Cd", "Cd", "Cd", "Cd", "Cd", "Cd", "S", "S", "S", "S", "S", "S", "Cd", "Cd", "Cd", "Cd", "Cd", "Cd", "S", "S", "S", "S", "S", "S", "Cd", "Cd", "Cd", "Cd", "Cd", "Cd", "S", "S", "S", "S", "S", "S", "Cd", "Cd", "Cd", "Cd", "Cd", "Cd", "S", "S", "S", "S", "S", "S", "Cd", "Cd", "Cd", "Cd", "Cd", "Cd", "S", "S", "S", "S", "S", "Cd", "S", "Cd", "Cd", "Cd", "Cd", "Cd", "S", "S", "S", "S", "Zr", "S", "S", "Zr", "Zr", "S", "Zr", "Zr", "Zr", "Zr", "Zr", "S", "Rh", "Rh", "Rh", "Rh", "Rh", "Zr", "Rh", "Zr", "Zr", "Zr", "Zr", "Zr", "Zr", "Zr", "Rh", "Rh", "Rh", "Rh", "Zr", "Zr", "Zr", "Zr", "Zr", "Zr", "Zr", "Zr", "Rh", "Rh", "Rh", "Rh", "Zr", "Zr"], "cartesian_positions_angstrom": [[2.209, -11.696, -17.502], [-0.752, -1.92, -17.327], [-1.903, -7.723, -17.039], [3.371, -5.345, -17.001], [1.453, -8.1, -16.828], [5.376, -11.789, -16.733], [5.884, -7.007, -16.558], [1.575, -3.102, -16.558], [0.718, -10.561, -15.714], [3.141, -10.103, -15.497], [-0.846, -3.637, -15.4], [3.527, -7.366, -15.258], [-0.093, -7.476, -14.888], [8.105, -7.316, -14.936], [1.392, -5.392, -14.467], [4.11, -12.024, -14.393], [-1.351, -9.71, -14.33], [5.41, -9.341, -14.311], [5.106, -5.435, -14.188], [-1.791, -5.714, -13.982], [1.989, -8.864, -13.445], [-2.712, -7.907, -12.966], [3.026, -6.559, -12.931], [6.396, -7.282, -12.896], [-0.114, -3.307, -12.842], [0.41, -10.608, -12.488], [3.961, -9.71, -12.074], [-0.336, -6.348, -11.432], [2.216, -3.893, -11.466], [5.991, -11.276, -11.292], [-0.257, -1.356, -10.956], [4.589, -7.537, -10.992], [0.021, -7.179, -9.04], [2.079, -10.772, -9.081], [2.1, -3.601, -8.965], [8.343, -7.206, -8.895], [6.198, -10.868, -8.798], [4.194, -7.124, -8.66], [2.066, -8.503, -8.063], [-2.047, -8.375, -8.064], [0.016, -4.817, -8.036], [3.99, -11.942, -8.03], [4.282, -4.604, -8.022], [6.299, -8.442, -7.984], [4.17, -4.816, -5.5], [-2.085, -8.427, -5.5], [4.17, -12.039, -5.5], [2.085, -8.427, -5.5], [0.0, -4.816, -5.5], [6.256, -8.427, -5.5], [2.085, -10.835, -4.666], [0.0, -7.223, -4.666], [6.256, -10.835, -4.666], [4.17, -7.223, -4.666], [2.085, -3.612, -4.666], [0.0, 0.0, -4.666], [2.085, -10.835, -2.112], [0.0, -7.223, -2.112], [6.256, -10.835, -2.112], [4.17, -7.223, -2.112], [2.085, -3.612, -2.112], [0.0, 0.0, -2.112], [4.17, -4.816, -1.277], [-2.085, -8.427, -1.277], [4.17, -12.039, -1.277], [2.085, -8.427, -1.277], [0.0, -4.816, -1.277], [6.256, -8.427, -1.277], [4.17, -4.816, 1.277], [-2.085, -8.427, 1.277], [4.17, -12.039, 1.277], [2.085, -8.427, 1.277], [0.0, -4.816, 1.277], [6.256, -8.427, 1.277], [2.085, -10.835, 2.112], [0.0, -7.223, 2.112], [6.256, -10.835, 2.112], [4.17, -7.223, 2.112], [2.085, -3.612, 2.112], [0.0, 0.0, 2.112], [2.085, -10.835, 4.666], [0.0, -7.223, 4.666], [6.256, -10.835, 4.666], [4.17, -7.223, 4.666], [2.085, -3.612, 4.666], [0.0, 0.0, 4.666], [4.17, -4.816, 5.5], [-2.085, -8.427, 5.5], [4.17, -12.039, 5.5], [2.085, -8.427, 5.5], [0.0, -4.816, 5.5], [6.256, -8.427, 5.5], [4.281, -4.823, 8.001], [-0.079, -4.855, 8.03], [6.374, -8.38, 8.05], [4.29, -11.937, 8.133], [-2.19, -8.54, 8.217], [4.17, -14.306, 8.962], [1.981, -8.427, 8.116], [4.176, -7.252, 8.542], [2.091, -3.809, 8.79], [-0.145, -7.21, 8.878], [2.174, -10.861, 8.922], [-1.989, -3.492, 8.996], [2.248, -5.511, 10.809], [4.355, -8.179, 10.995], [1.427, -10.7, 11.344], [-0.983, -3.476, 11.468], [1.841, -8.028, 11.657], [-0.552, -6.878, 11.57], [3.678, -13.485, 11.63], [4.396, -5.758, 12.115], [0.334, -1.381, 12.356], [2.318, -2.824, 12.825], [-2.508, -5.24, 12.794], [0.819, -4.997, 12.959], [4.869, -8.809, 13.392], [2.584, -11.393, 13.666], [-1.075, -7.841, 13.879], [1.491, -8.973, 13.995], [2.876, -7.025, 13.997], [6.83, -7.176, 13.73], [-1.134, -2.95, 13.939], [3.39, -4.38, 14.234], [4.778, -11.071, 15.014], [1.087, -2.619, 15.386], [0.755, -7.201, 15.594], [5.072, -6.216, 15.528], [-1.089, -5.136, 15.709], [0.277, -10.127, 16.113], [4.381, -13.774, 15.635], [3.148, -8.915, 16.139], [2.204, -5.316, 16.469], [6.405, -9.042, 16.31], [2.593, -11.682, 16.618], [-1.668, -7.832, 16.62], [4.414, -4.97, 18.063], [0.14, -1.245, 17.834], [4.693, -11.059, 18.094], [0.542, -7.464, 18.228], [6.749, -6.4, 18.622], [2.467, -2.78, 18.513], [3.857, -7.616, 18.79], [-0.308, -3.996, 18.546], [1.733, -10.194, 19.096], [-2.475, -6.645, 18.964], [6.191, -9.109, 19.186], [2.028, -5.497, 19.346], [3.826, -9.738, 20.539], [-0.3, -6.254, 20.571], [-0.018, -1.364, 20.858], [4.138, -4.945, 20.877]]}, "structure_relaxed_in_r2scan": {"lattice_angstrom": [[-4.17, -7.223, 0.0], [8.341, -7.223, 0.0], [3.912, 0.209, 38.534]], "species": ["Zr", "Zr", "Zr", "Zr", "Zr", "Zr", "Rh", "Rh", "S", "Rh", "Rh", "Rh", "S", "Zr", "Zr", "S", "Zr", "Zr", "Zr", "Zr", "Zr", "S", "S", "S", "Cd", "S", "S", "Cd", "Cd", "Cd", "Cd", "Cd", "S", "S", "S", "S", "S", "S", "Cd", "Cd", "Cd", "Cd", "Cd", "Cd", "S", "S", "S", "S", "S", "S", "Cd", "Cd", "Cd", "Cd", "Cd", "Cd", "S", "S", "S", "S", "S", "S", "Cd", "Cd", "Cd", "Cd", "Cd", "Cd", "S", "S", "S", "S", "S", "S", "Cd", "Cd", "Cd", "Cd", "Cd", "Cd", "S", "S", "S", "S", "S", "S", "Cd", "Cd", "Cd", "Cd", "Cd", "Cd", "S", "S", "S", "S", "S", "Cd", "S", "Cd", "Cd", "Cd", "Cd", "Cd", "S", "S", "S", "S", "Zr", "S", "S", "Zr", "Zr", "S", "Zr", "Zr", "Zr", "Zr", "Zr", "S", "Rh", "Rh", "Rh", "Rh", "Rh", "Zr", "Rh", "Zr", "Zr", "Zr", "Zr", "Zr", "Zr", "Zr", "Rh", "Rh", "Rh", "Rh", "Zr", "Zr", "Zr", "Zr", "Zr", "Zr", "Zr", "Zr", "Rh", "Rh", "Rh", "Rh", "Zr", "Zr"], "cartesian_positions_angstrom": [[2.21, -11.654, -17.54], [-0.763, -1.902, -17.402], [-1.89, -7.697, -17.069], [3.402, -5.318, -17.011], [1.486, -8.08, -16.843], [5.326, -11.759, -16.743], [5.88, -6.994, -16.567], [1.562, -3.059, -16.609], [0.802, -10.53, -15.699], [3.203, -10.072, -15.466], [-0.871, -3.655, -15.412], [3.552, -7.326, -15.222], [-0.134, -7.49, -14.947], [8.138, -7.438, -14.898], [1.361, -5.433, -14.5], [4.017, -12.116, -14.478], [-1.354, -9.727, -14.389], [5.439, -9.312, -14.295], [5.214, -5.404, -14.179], [-1.868, -5.713, -13.995], [1.963, -8.817, -13.466], [-2.641, -7.97, -12.96], [3.071, -6.494, -12.969], [6.434, -7.242, -12.847], [-0.213, -3.32, -12.844], [0.383, -10.583, -12.531], [3.919, -9.734, -12.09], [-0.289, -6.317, -11.512], [2.132, -3.804, -11.497], [5.838, -11.486, -11.334], [-0.244, -1.433, -10.904], [4.561, -7.584, -11.028], [0.024, -7.17, -9.062], [2.08, -10.779, -9.067], [2.11, -3.608, -8.941], [8.344, -7.207, -8.846], [6.19, -10.862, -8.824], [4.192, -7.139, -8.677], [2.054, -8.492, -8.092], [-2.026, -8.379, -8.083], [-0.002, -4.812, -8.061], [4.01, -11.949, -8.045], [4.281, -4.635, -8.044], [6.288, -8.458, -8.0], [4.17, -4.816, -5.5], [-2.085, -8.427, -5.5], [4.17, -12.039, -5.5], [2.085, -8.427, -5.5], [0.0, -4.816, -5.5], [6.256, -8.427, -5.5], [2.085, -10.835, -4.666], [0.0, -7.223, -4.666], [6.256, -10.835, -4.666], [4.17, -7.223, -4.666], [2.085, -3.612, -4.666], [0.0, 0.0, -4.666], [2.085, -10.835, -2.112], [0.0, -7.223, -2.112], [6.256, -10.835, -2.112], [4.17, -7.223, -2.112], [2.085, -3.612, -2.112], [0.0, 0.0, -2.112], [4.17, -4.816, -1.277], [-2.085, -8.427, -1.277], [4.17, -12.039, -1.277], [2.085, -8.427, -1.277], [0.0, -4.816, -1.277], [6.256, -8.427, -1.277], [4.17, -4.816, 1.277], [-2.085, -8.427, 1.277], [4.17, -12.039, 1.277], [2.085, -8.427, 1.277], [0.0, -4.816, 1.277], [6.256, -8.427, 1.277], [2.085, -10.835, 2.112], [0.0, -7.223, 2.112], [6.256, -10.835, 2.112], [4.17, -7.223, 2.112], [2.085, -3.612, 2.112], [0.0, 0.0, 2.112], [2.085, -10.835, 4.666], [0.0, -7.223, 4.666], [6.256, -10.835, 4.666], [4.17, -7.223, 4.666], [2.085, -3.612, 4.666], [0.0, 0.0, 4.666], [4.17, -4.816, 5.5], [-2.085, -8.427, 5.5], [4.17, -12.039, 5.5], [2.085, -8.427, 5.5], [0.0, -4.816, 5.5], [6.256, -8.427, 5.5], [4.306, -4.814, 7.982], [-0.05, -4.853, 8.008], [6.378, -8.37, 8.023], [4.318, -11.929, 8.098], [-2.172, -8.534, 8.19], [4.177, -14.304, 9.012], [1.983, -8.429, 8.09], [4.17, -7.245, 8.571], [2.117, -3.798, 8.806], [-0.133, -7.201, 8.927], [2.207, -10.855, 8.928], [-1.958, -3.484, 9.017], [2.283, -5.495, 10.802], [4.366, -8.164, 11.003], [1.43, -10.699, 11.341], [-1.034, -3.48, 11.48], [1.88, -8.014, 11.709], [-0.508, -6.893, 11.561], [3.834, -13.525, 11.562], [4.433, -5.742, 12.136], [0.332, -1.429, 12.371], [2.328, -2.805, 12.905], [-2.492, -5.2, 12.872], [0.835, -4.99, 12.968], [4.914, -8.771, 13.404], [2.536, -11.304, 13.694], [-1.06, -7.806, 13.882], [1.451, -8.916, 14.05], [2.839, -7.001, 14.03], [6.836, -7.059, 13.639], [-1.118, -2.858, 14.03], [3.383, -4.385, 14.244], [4.76, -11.044, 14.993], [1.114, -2.642, 15.446], [0.743, -7.174, 15.654], [5.094, -6.228, 15.524], [-1.106, -5.157, 15.754], [0.298, -10.116, 16.151], [4.342, -13.786, 15.606], [3.183, -8.913, 16.135], [2.228, -5.313, 16.515], [6.369, -9.028, 16.366], [2.579, -11.647, 16.66], [-1.71, -7.818, 16.607], [4.423, -5.044, 18.118], [0.102, -1.287, 17.842], [4.712, -11.093, 18.103], [0.489, -7.472, 18.276], [6.718, -6.413, 18.619], [2.461, -2.806, 18.497], [3.815, -7.675, 18.798], [-0.356, -4.037, 18.627], [1.69, -10.204, 19.094], [-2.538, -6.665, 18.951], [6.13, -9.046, 19.242], [1.988, -5.532, 19.38], [3.745, -9.761, 20.571], [-0.356, -6.304, 20.64], [-0.071, -1.442, 20.873], [4.064, -4.941, 20.911]]}}, {"contact_face": "(110)", "contact_strains_percent": [4.1, -2.5], "area_angstrom2": 105.4, "formula": "Cd49Rh16S59Zr48", "electron_barrier_eV": -0.41, "hole_barrier_eV": 2.57, "interface_energy_J_per_m2": -1.05, "rough_electron_barrier_at_the_opposite_face_eV": 0.2, "depth_of_the_deepest_atom_whose_bonding_differs_from_the_bulks_angstrom": 3.7, "k_mesh": [4, 4, 1], "largest_force_eV_per_angstrom": 0.102, "relaxation_settled": true, "thickest_mixed_layer_angstrom": 2.0, "contact_atoms": 64, "contact_atoms_over_3.6_angstrom_from_the_semiconductors": 35, "structure_from_the_learned_potential": {"lattice_angstrom": [[-2.085, 10.835, 0.0], [-8.341, -7.223, 0.0], [3.012, 0.092, 38.294]], "species": ["Zr", "Zr", "Zr", "Zr", "Zr", "Zr", "Zr", "Zr", "Zr", "Zr", "Zr", "Zr", "S", "S", "S", "Zr", "S", "S", "Zr", "S", "Zr", "S", "Zr", "S", "Cd", "Cd", "Cd", "Cd", "Cd", "Cd", "Cd", "S", "S", "S", "S", "S", "S", "S", "Cd", "Cd", "Cd", "Cd", "Cd", "Cd", "Cd", "S", "S", "S", "S", "S", "S", "S", "Cd", "Cd", "Cd", "Cd", "Cd", "Cd", "Cd", "S", "S", "S", "S", "S", "S", "S", "Cd", "Cd", "Cd", "Cd", "Cd", "Cd", "Cd", "S", "S", "S", "S", "S", "S", "S", "Cd", "Cd", "Cd", "Cd", "Cd", "Cd", "Cd", "S", "S", "S", "S", "S", "S", "S", "Cd", "Cd", "Cd", "Cd", "Cd", "Cd", "Cd", "Cd", "S", "S", "S", "S", "S", "S", "S", "Cd", "Cd", "Cd", "Cd", "Cd", "Cd", "Zr", "S", "S", "S", "Zr", "S", "S", "S", "S", "Zr", "Zr", "S", "S", "Zr", "Zr", "Zr", "Zr", "Zr", "Zr", "Zr", "Zr", "Zr", "Zr", "Zr", "Zr", "Rh", "Rh", "Rh", "Rh", "Rh", "Rh", "Rh", "Rh", "Zr", "Zr", "Zr", "Zr", "Zr", "Zr", "Zr", "Zr", "Zr", "Zr", "Zr", "Zr", "Zr", "Zr", "Zr", "Zr", "Rh", "Rh", "Rh", "Rh", "Rh", "Rh", "Rh", "Rh"], "cartesian_positions_angstrom": [[-7.102, 3.757, -17.01], [-1.999, 1.953, -17.128], [-2.85, 7.498, -16.989], [-6.099, -1.647, -16.834], [-1.129, 4.871, -15.919], [-2.945, -1.023, -15.959], [-4.128, 4.234, -15.982], [-10.377, 3.406, -15.847], [-6.864, -4.484, -15.548], [-5.071, 1.266, -15.629], [-8.111, 0.733, -15.3], [-5.751, 6.831, -15.423], [-3.169, 6.176, -14.731], [-0.842, 2.17, -14.739], [-7.514, -1.978, -14.501], [-6.633, 3.629, -13.919], [-4.068, 2.882, -13.834], [-9.032, 2.788, -13.782], [-5.36, -1.136, -13.662], [-7.394, 6.103, -13.544], [-2.707, 8.445, -13.725], [-3.076, -2.074, -13.56], [-2.544, 0.689, -13.584], [-6.555, 1.046, -13.276], [-9.161, 0.298, -11.564], [-5.268, 4.511, -11.297], [-0.72, -0.429, -11.36], [-3.701, 6.859, -11.34], [-5.837, -2.656, -11.194], [-4.244, 0.013, -11.149], [-2.137, 2.308, -11.138], [-8.336, 0.005, -9.079], [-6.252, 3.623, -8.982], [-2.083, 3.639, -8.97], [-10.4, 3.584, -8.933], [-6.282, -3.647, -8.899], [-4.197, 7.243, -8.823], [-4.207, 0.037, -8.656], [-8.293, 2.372, -8.068], [-8.388, -4.842, -8.043], [-2.052, 6.092, -8.047], [-6.282, 5.98, -8.026], [-6.342, -1.24, -8.02], [-4.195, 2.524, -8.013], [-2.055, -1.19, -8.016], [-8.341, -4.816, -5.5], [-2.085, 6.019, -5.5], [-6.256, -1.204, -5.5], [-8.341, 2.408, -5.5], [-2.085, -1.204, -5.5], [-4.17, 2.408, -5.5], [-6.256, 6.019, -5.5], [-6.256, -3.612, -4.666], [-8.341, 0.0, -4.666], [-4.17, 0.0, -4.666], [-6.256, 3.612, -4.666], [0.0, 0.0, -4.666], [-2.085, 3.612, -4.666], [-4.17, 7.223, -4.666], [-6.256, -3.612, -2.112], [-8.341, 0.0, -2.112], [-4.17, 0.0, -2.112], [-6.256, 3.612, -2.112], [0.0, 0.0, -2.112], [-2.085, 3.612, -2.112], [-4.17, 7.223, -2.112], [-8.341, -4.816, -1.277], [-2.085, 6.019, -1.277], [-6.256, -1.204, -1.277], [-8.341, 2.408, -1.277], [-2.085, -1.204, -1.277], [-4.17, 2.408, -1.277], [-6.256, 6.019, -1.277], [-8.341, -4.816, 1.277], [-2.085, 6.019, 1.277], [-6.256, -1.204, 1.277], [-8.341, 2.408, 1.277], [-2.085, -1.204, 1.277], [-4.17, 2.408, 1.277], [-6.256, 6.019, 1.277], [-6.256, -3.612, 2.112], [-8.341, 0.0, 2.112], [-4.17, 0.0, 2.112], [-6.256, 3.612, 2.112], [0.0, 0.0, 2.112], [-2.085, 3.612, 2.112], [-4.17, 7.223, 2.112], [-6.256, -3.612, 4.666], [-8.341, 0.0, 4.666], [-4.17, 0.0, 4.666], [-6.256, 3.612, 4.666], [0.0, 0.0, 4.666], [-2.085, 3.612, 4.666], [-4.17, 7.223, 4.666], [-8.341, -4.816, 5.5], [-2.085, 6.019, 5.5], [-6.256, -1.204, 5.5], [-8.341, 2.408, 5.5], [-2.085, -1.204, 5.5], [-4.17, 2.408, 5.5], [-6.256, 6.019, 5.5], [-0.15, 0.118, 8.406], [-6.163, 6.066, 7.998], [-1.929, 5.963, 8.071], [-6.407, -1.187, 8.077], [-4.201, 2.445, 8.11], [-8.394, 2.477, 8.128], [-8.205, -4.684, 8.104], [-2.191, -1.279, 8.119], [-4.327, -0.005, 8.556], [-4.013, 7.066, 8.824], [-2.052, 3.599, 8.83], [-6.272, 3.731, 8.835], [-6.033, -3.502, 9.006], [-8.35, -0.388, 9.738], [-8.6, 2.366, 10.767], [-0.54, -0.248, 11.163], [-7.474, 4.658, 11.226], [-3.932, 6.181, 11.413], [-2.341, -2.123, 11.602], [-4.708, -2.996, 11.188], [-2.007, 2.87, 11.404], [-6.096, 1.881, 11.526], [-7.821, -2.462, 11.497], [-7.713, -5.15, 11.743], [-4.354, 3.729, 11.919], [-3.822, -0.369, 12.461], [-8.963, 0.851, 12.759], [-6.143, 6.174, 13.109], [-6.013, -2.198, 13.278], [-1.033, 4.337, 13.49], [-7.423, 3.285, 13.48], [-2.227, 1.417, 13.544], [-2.079, 9.996, 13.666], [-2.988, 6.903, 13.728], [-5.281, 1.044, 13.832], [-3.051, -1.596, 14.732], [-7.306, -5.142, 14.721], [-4.222, 3.876, 14.892], [-8.292, 0.306, 15.117], [-6.766, 4.821, 15.739], [-2.688, 8.373, 15.985], [-5.755, -0.666, 15.848], [-1.596, 2.96, 15.793], [-6.281, 2.1, 15.982], [-2.004, 5.686, 15.855], [-5.108, -3.337, 15.603], [-1.14, 0.252, 15.879], [-8.878, 3.086, 16.508], [-4.8, 6.565, 16.468], [-7.704, -2.533, 16.354], [-3.677, 1.127, 16.577], [-5.763, 3.61, 18.104], [-1.459, 7.227, 18.113], [-4.733, -1.887, 18.035], [-0.43, 1.792, 18.004], [-6.768, 0.551, 18.192], [-2.655, 4.19, 17.98], [-5.801, -4.846, 18.063], [-1.648, -1.274, 18.085], [-3.714, 1.078, 19.796], [-7.845, -2.465, 19.478], [-4.598, 6.627, 19.755], [-8.824, 3.017, 19.54], [-6.144, 2.093, 20.391], [-2.099, 5.683, 20.216], [-5.076, -3.32, 20.266], [-1.144, 0.235, 20.18], [-5.705, -0.639, 20.394], [-1.657, 2.895, 20.149], [-6.573, 4.862, 20.303], [-2.589, 8.358, 20.297]]}, "structure_relaxed_in_r2scan": {"lattice_angstrom": [[-2.085, 10.835, 0.0], [-8.341, -7.223, 0.0], [2.96, 0.111, 38.276]], "species": ["Zr", "Zr", "Zr", "Zr", "Zr", "Zr", "Zr", "Zr", "Zr", "Zr", "Zr", "Zr", "S", "S", "S", "Zr", "S", "S", "Zr", "S", "Zr", "S", "Zr", "S", "Cd", "Cd", "Cd", "Cd", "Cd", "Cd", "Cd", "S", "S", "S", "S", "S", "S", "S", "Cd", "Cd", "Cd", "Cd", "Cd", "Cd", "Cd", "S", "S", "S", "S", "S", "S", "S", "Cd", "Cd", "Cd", "Cd", "Cd", "Cd", "Cd", "S", "S", "S", "S", "S", "S", "S", "Cd", "Cd", "Cd", "Cd", "Cd", "Cd", "Cd", "S", "S", "S", "S", "S", "S", "S", "Cd", "Cd", "Cd", "Cd", "Cd", "Cd", "Cd", "S", "S", "S", "S", "S", "S", "S", "Cd", "Cd", "Cd", "Cd", "Cd", "Cd", "Cd", "Cd", "S", "S", "S", "S", "S", "S", "S", "Cd", "Cd", "Cd", "Cd", "Cd", "Cd", "Zr", "S", "S", "S", "Zr", "S", "S", "S", "S", "Zr", "Zr", "S", "S", "Zr", "Zr", "Zr", "Zr", "Zr", "Zr", "Zr", "Zr", "Zr", "Zr", "Zr", "Zr", "Rh", "Rh", "Rh", "Rh", "Rh", "Rh", "Rh", "Rh", "Zr", "Zr", "Zr", "Zr", "Zr", "Zr", "Zr", "Zr", "Zr", "Zr", "Zr", "Zr", "Zr", "Zr", "Zr", "Zr", "Rh", "Rh", "Rh", "Rh", "Rh", "Rh", "Rh", "Rh"], "cartesian_positions_angstrom": [[-7.094, 3.755, -16.98], [-1.969, 1.947, -17.256], [-2.832, 7.458, -17.09], [-6.062, -1.678, -16.868], [-1.072, 4.781, -16.009], [-2.915, -0.983, -16.031], [-4.086, 4.219, -16.01], [-10.329, 3.436, -15.873], [-6.814, -4.474, -15.527], [-5.11, 1.28, -15.699], [-8.112, 0.676, -15.312], [-5.737, 6.848, -15.442], [-3.105, 6.169, -14.79], [-0.827, 2.173, -14.848], [-7.492, -2.002, -14.514], [-6.682, 3.624, -13.93], [-4.154, 2.91, -13.841], [-9.067, 2.754, -13.79], [-5.342, -1.106, -13.689], [-7.319, 6.089, -13.515], [-2.758, 8.431, -13.742], [-3.096, -2.036, -13.638], [-2.57, 0.756, -13.658], [-6.553, 1.04, -13.306], [-9.1, 0.197, -11.709], [-5.303, 4.55, -11.276], [-0.799, -0.42, -11.384], [-3.707, 6.94, -11.332], [-5.831, -2.659, -11.208], [-4.166, -0.013, -11.165], [-2.148, 2.44, -11.262], [-8.344, -0.004, -9.111], [-6.275, 3.608, -8.937], [-2.09, 3.631, -8.964], [-10.421, 3.595, -8.943], [-6.283, -3.635, -8.88], [-4.193, 7.231, -8.78], [-4.206, 0.032, -8.655], [-8.331, 2.354, -8.094], [-8.389, -4.84, -8.063], [-2.036, 6.071, -8.069], [-6.288, 5.978, -8.037], [-6.352, -1.219, -8.041], [-4.195, 2.514, -8.028], [-2.055, -1.189, -8.023], [-8.341, -4.816, -5.5], [-2.085, 6.019, -5.5], [-6.256, -1.204, -5.5], [-8.341, 2.408, -5.5], [-2.085, -1.204, -5.5], [-4.17, 2.408, -5.5], [-6.256, 6.019, -5.5], [-6.256, -3.612, -4.666], [-8.341, 0.0, -4.666], [-4.17, 0.0, -4.666], [-6.256, 3.612, -4.666], [0.0, 0.0, -4.666], [-2.085, 3.612, -4.666], [-4.17, 7.223, -4.666], [-6.256, -3.612, -2.112], [-8.341, 0.0, -2.112], [-4.17, 0.0, -2.112], [-6.256, 3.612, -2.112], [0.0, 0.0, -2.112], [-2.085, 3.612, -2.112], [-4.17, 7.223, -2.112], [-8.341, -4.816, -1.277], [-2.085, 6.019, -1.277], [-6.256, -1.204, -1.277], [-8.341, 2.408, -1.277], [-2.085, -1.204, -1.277], [-4.17, 2.408, -1.277], [-6.256, 6.019, -1.277], [-8.341, -4.816, 1.277], [-2.085, 6.019, 1.277], [-6.256, -1.204, 1.277], [-8.341, 2.408, 1.277], [-2.085, -1.204, 1.277], [-4.17, 2.408, 1.277], [-6.256, 6.019, 1.277], [-6.256, -3.612, 2.112], [-8.341, 0.0, 2.112], [-4.17, 0.0, 2.112], [-6.256, 3.612, 2.112], [0.0, 0.0, 2.112], [-2.085, 3.612, 2.112], [-4.17, 7.223, 2.112], [-6.256, -3.612, 4.666], [-8.341, 0.0, 4.666], [-4.17, 0.0, 4.666], [-6.256, 3.612, 4.666], [0.0, 0.0, 4.666], [-2.085, 3.612, 4.666], [-4.17, 7.223, 4.666], [-8.341, -4.816, 5.5], [-2.085, 6.019, 5.5], [-6.256, -1.204, 5.5], [-8.341, 2.408, 5.5], [-2.085, -1.204, 5.5], [-4.17, 2.408, 5.5], [-6.256, 6.019, 5.5], [-0.12, 0.124, 8.453], [-6.188, 6.081, 7.985], [-1.946, 5.942, 8.028], [-6.389, -1.201, 8.05], [-4.186, 2.443, 8.095], [-8.372, 2.518, 8.117], [-8.204, -4.675, 8.091], [-2.182, -1.258, 8.104], [-4.328, 0.0, 8.555], [-4.024, 7.063, 8.808], [-2.039, 3.6, 8.888], [-6.255, 3.748, 8.897], [-6.053, -3.497, 9.09], [-8.368, -0.316, 9.647], [-8.581, 2.351, 10.805], [-0.519, -0.195, 11.156], [-7.418, 4.706, 11.263], [-3.89, 6.214, 11.373], [-2.302, -2.099, 11.586], [-4.695, -2.96, 11.247], [-1.989, 2.865, 11.435], [-6.084, 1.94, 11.542], [-7.804, -2.47, 11.473], [-7.666, -5.125, 11.799], [-4.31, 3.782, 11.897], [-3.782, -0.338, 12.461], [-8.94, 0.867, 12.777], [-6.109, 6.208, 13.149], [-6.103, -2.243, 13.355], [-0.985, 4.363, 13.498], [-7.428, 3.332, 13.521], [-2.22, 1.413, 13.594], [-2.068, 10.03, 13.684], [-2.999, 6.9, 13.726], [-5.263, 1.045, 13.807], [-3.051, -1.606, 14.73], [-7.31, -5.13, 14.79], [-4.186, 3.857, 14.889], [-8.301, 0.29, 15.104], [-6.726, 4.81, 15.686], [-2.673, 8.364, 15.934], [-5.744, -0.656, 15.728], [-1.618, 2.944, 15.776], [-6.261, 2.104, 15.918], [-2.086, 5.654, 15.861], [-5.119, -3.348, 15.599], [-1.134, 0.229, 15.897], [-8.87, 3.062, 16.521], [-4.786, 6.53, 16.484], [-7.75, -2.513, 16.364], [-3.69, 1.114, 16.622], [-5.81, 3.526, 18.101], [-1.446, 7.236, 18.092], [-4.839, -1.878, 17.983], [-0.408, 1.775, 17.971], [-6.805, 0.503, 18.162], [-2.66, 4.159, 17.973], [-5.808, -4.877, 17.994], [-1.715, -1.323, 18.034], [-3.794, 1.063, 19.81], [-7.871, -2.479, 19.382], [-4.562, 6.614, 19.792], [-8.797, 3.049, 19.47], [-6.18, 2.087, 20.449], [-2.13, 5.675, 20.223], [-5.038, -3.308, 20.264], [-1.171, 0.222, 20.124], [-5.716, -0.625, 20.411], [-1.724, 2.874, 20.136], [-6.572, 4.874, 20.274], [-2.546, 8.367, 20.276]]}}, {"contact_face": "(112)", "contact_strains_percent": [4.1, 2.3], "area_angstrom2": 105.4, "formula": "Cd49Rh23S60Zr48", "electron_barrier_eV": -0.44, "hole_barrier_eV": 2.6, "interface_energy_J_per_m2": -0.87, "rough_electron_barrier_at_the_opposite_face_eV": 0.48, "k_mesh": [4, 4, 1], "largest_force_eV_per_angstrom": 0.092, "relaxation_settled": true, "thickest_mixed_layer_angstrom": 2.0, "contact_atoms": 71, "contact_atoms_over_3.6_angstrom_from_the_semiconductors": 39, "structure_from_the_learned_potential": {"lattice_angstrom": [[-2.085, 10.835, 0.0], [-8.341, -7.223, 0.0], [-1.792, -0.442, 38.649]], "species": ["Zr", "Zr", "Zr", "Rh", "Zr", "Zr", "Rh", "Zr", "Rh", "Rh", "Zr", "Zr", "S", "Zr", "Zr", "S", "S", "Zr", "Zr", "Rh", "Zr", "Rh", "Rh", "Cd", "Zr", "S", "S", "S", "S", "S", "S", "Cd", "Cd", "Cd", "Cd", "Cd", "Cd", "S", "S", "S", "S", "S", "S", "S", "Cd", "Cd", "Cd", "Cd", "Cd", "Cd", "Cd", "S", "S", "S", "S", "S", "S", "S", "Cd", "Cd", "Cd", "Cd", "Cd", "Cd", "Cd", "S", "S", "S", "S", "S", "S", "S", "Cd", "Cd", "Cd", "Cd", "Cd", "Cd", "Cd", "S", "S", "S", "S", "S", "S", "S", "Cd", "Cd", "Cd", "Cd", "Cd", "Cd", "Cd", "S", "S", "S", "S", "S", "S", "S", "Cd", "Cd", "Cd", "Cd", "Cd", "Cd", "Cd", "S", "S", "S", "S", "S", "S", "Cd", "Cd", "S", "Cd", "Cd", "Cd", "Cd", "Cd", "S", "S", "S", "S", "S", "S", "Zr", "Zr", "S", "S", "S", "Zr", "Zr", "Zr", "Zr", "Zr", "Zr", "Rh", "Rh", "Rh", "Rh", "Zr", "Zr", "Zr", "Zr", "Zr", "Zr", "Zr", "Zr", "Rh", "Rh", "Rh", "Rh", "Zr", "Zr", "Zr", "Zr", "Zr", "Zr", "Zr", "Zr", "Rh", "Rh", "Rh", "Rh", "Zr", "Zr", "Zr", "Zr", "Zr", "Zr", "Zr", "Zr", "Rh", "Rh", "Rh", "Rh", "Zr", "Zr"], "cartesian_positions_angstrom": [[-4.245, 6.516, -17.201], [-8.24, 2.79, -16.882], [-7.254, -4.787, -16.281], [-7.692, 0.106, -16.227], [-5.158, 1.364, -16.183], [-1.122, 4.796, -16.212], [-0.496, -0.012, -16.183], [-3.088, -1.252, -16.122], [-3.664, 3.589, -16.106], [-4.727, -3.492, -16.103], [-2.112, 8.202, -15.304], [-6.225, 4.504, -15.113], [-3.381, 5.854, -14.991], [-2.108, 1.673, -14.522], [-6.532, -2.12, -14.338], [-8.772, -0.78, -14.282], [-8.538, -3.891, -14.176], [-9.408, 3.986, -13.906], [-7.268, 1.384, -13.756], [-1.59, -0.938, -13.742], [-5.251, 7.23, -13.726], [-5.691, -4.439, -13.658], [-4.797, 2.716, -13.614], [-4.329, -0.06, -13.608], [-2.315, 4.681, -13.016], [-9.694, 1.785, -12.798], [-4.869, 4.947, -12.525], [-6.389, -0.562, -12.158], [-2.8, 2.364, -12.129], [-2.727, -1.939, -11.867], [-6.684, -5.603, -11.81], [-6.7, 3.316, -11.463], [-0.969, 0.371, -11.377], [-5.296, -2.964, -11.337], [-8.853, -0.873, -11.133], [-3.273, 6.88, -11.086], [-8.627, -3.666, -10.888], [-4.155, 0.012, -9.082], [-0.126, -0.018, -9.015], [-6.232, -3.48, -9.002], [-6.305, 3.568, -8.964], [-8.348, 0.004, -8.837], [-2.014, 3.556, -8.82], [-4.153, 7.149, -8.744], [-4.16, 2.303, -8.092], [-8.414, 2.436, -8.08], [-6.315, 5.962, -8.071], [-2.242, -1.198, -8.044], [-6.139, -1.056, -8.038], [-8.315, -4.912, -7.982], [-2.032, 5.922, -7.972], [-8.341, -4.816, -5.5], [-2.085, 6.019, -5.5], [-6.256, -1.204, -5.5], [-8.341, 2.408, -5.5], [-2.085, -1.204, -5.5], [-4.17, 2.408, -5.5], [-6.256, 6.019, -5.5], [-6.256, -3.612, -4.666], [-8.341, 0.0, -4.666], [-4.17, 0.0, -4.666], [-6.256, 3.612, -4.666], [0.0, 0.0, -4.666], [-2.085, 3.612, -4.666], [-4.17, 7.223, -4.666], [-6.256, -3.612, -2.112], [-8.341, 0.0, -2.112], [-4.17, 0.0, -2.112], [-6.256, 3.612, -2.112], [0.0, 0.0, -2.112], [-2.085, 3.612, -2.112], [-4.17, 7.223, -2.112], [-8.341, -4.816, -1.277], [-2.085, 6.019, -1.277], [-6.256, -1.204, -1.277], [-8.341, 2.408, -1.277], [-2.085, -1.204, -1.277], [-4.17, 2.408, -1.277], [-6.256, 6.019, -1.277], [-8.341, -4.816, 1.277], [-2.085, 6.019, 1.277], [-6.256, -1.204, 1.277], [-8.341, 2.408, 1.277], [-2.085, -1.204, 1.277], [-4.17, 2.408, 1.277], [-6.256, 6.019, 1.277], [-6.256, -3.612, 2.112], [-8.341, 0.0, 2.112], [-4.17, 0.0, 2.112], [-6.256, 3.612, 2.112], [0.0, 0.0, 2.112], [-2.085, 3.612, 2.112], [-4.17, 7.223, 2.112], [-6.256, -3.612, 4.666], [-8.341, 0.0, 4.666], [-4.17, 0.0, 4.666], [-6.256, 3.612, 4.666], [0.0, 0.0, 4.666], [-2.085, 3.612, 4.666], [-4.17, 7.223, 4.666], [-8.341, -4.816, 5.5], [-2.085, 6.019, 5.5], [-6.256, -1.204, 5.5], [-8.341, 2.408, 5.5], [-2.085, -1.204, 5.5], [-4.17, 2.408, 5.5], [-6.256, 6.019, 5.5], [-8.272, -4.849, 8.02], [-2.175, 6.126, 8.053], [-2.046, -1.277, 8.092], [-8.42, 2.524, 8.061], [-6.165, 6.025, 8.096], [-6.364, -1.241, 8.043], [-4.165, -0.122, 8.596], [-8.418, 0.104, 8.692], [-4.109, 2.445, 8.345], [-0.071, 0.065, 9.108], [-1.888, 3.75, 8.792], [-6.213, -3.698, 8.833], [-6.356, 3.663, 8.921], [-4.185, 7.236, 9.214], [-1.708, 1.096, 11.058], [-9.055, -3.014, 11.086], [-5.272, 0.154, 11.06], [-8.596, 0.737, 11.294], [-5.203, -3.069, 11.235], [-3.784, 4.96, 11.173], [-7.222, -1.468, 11.629], [-3.904, 2.253, 11.207], [-6.981, -6.161, 11.471], [-4.053, 8.565, 11.758], [-6.43, 3.325, 11.526], [-10.09, 2.57, 12.359], [-5.406, 6.491, 12.466], [-8.607, -4.779, 12.875], [-4.313, -1.187, 13.062], [-2.172, 5.009, 13.18], [-6.515, 1.325, 13.088], [-4.783, 3.856, 13.174], [-6.004, -3.679, 13.342], [-2.002, 0.162, 13.183], [-9.131, -0.023, 13.435], [-7.678, 4.419, 13.693], [-3.477, 8.132, 14.293], [-3.403, 1.937, 14.565], [-7.442, -1.806, 14.726], [-4.468, -3.379, 15.487], [-8.719, -6.914, 15.427], [-8.705, 1.604, 15.434], [-4.427, 5.164, 15.54], [-1.844, 6.238, 15.651], [-6.041, 2.774, 15.437], [-7.164, -4.629, 15.482], [-3.055, -0.839, 15.534], [-5.515, 0.091, 16.18], [-1.299, 3.578, 16.253], [-7.772, 4.406, 16.984], [-3.645, 7.99, 17.268], [-4.67, 2.87, 17.822], [-8.82, -0.712, 17.849], [-6.727, -3.223, 17.813], [-2.577, 0.429, 17.836], [-8.361, -5.588, 17.818], [-4.294, -1.834, 17.82], [-7.212, 1.649, 17.768], [-2.988, 5.125, 17.909], [-5.743, 6.144, 18.471], [-9.848, 2.541, 18.572], [-5.892, -0.251, 19.382], [-1.667, 3.264, 19.449], [-2.74, -1.853, 20.164], [-6.874, -5.428, 20.127], [-6.902, 3.094, 20.162], [-2.784, 6.667, 20.164], [-8.412, 0.623, 20.119], [-4.314, 4.163, 20.132], [-5.451, -2.88, 20.151], [-1.153, 0.516, 20.12], [-3.837, 1.455, 20.956], [-8.025, -2.162, 21.062]]}, "structure_relaxed_in_r2scan": {"lattice_angstrom": [[-2.085, 10.835, 0.0], [-8.341, -7.223, 0.0], [-1.84, -0.496, 38.652]], "species": ["Zr", "Zr", "Zr", "Rh", "Zr", "Zr", "Rh", "Zr", "Rh", "Rh", "Zr", "Zr", "S", "Zr", "Zr", "S", "S", "Zr", "Zr", "Rh", "Zr", "Rh", "Rh", "Cd", "Zr", "S", "S", "S", "S", "S", "S", "Cd", "Cd", "Cd", "Cd", "Cd", "Cd", "S", "S", "S", "S", "S", "S", "S", "Cd", "Cd", "Cd", "Cd", "Cd", "Cd", "Cd", "S", "S", "S", "S", "S", "S", "S", "Cd", "Cd", "Cd", "Cd", "Cd", "Cd", "Cd", "S", "S", "S", "S", "S", "S", "S", "Cd", "Cd", "Cd", "Cd", "Cd", "Cd", "Cd", "S", "S", "S", "S", "S", "S", "S", "Cd", "Cd", "Cd", "Cd", "Cd", "Cd", "Cd", "S", "S", "S", "S", "S", "S", "S", "Cd", "Cd", "Cd", "Cd", "Cd", "Cd", "Cd", "S", "S", "S", "S", "S", "S", "Cd", "Cd", "S", "Cd", "Cd", "Cd", "Cd", "Cd", "S", "S", "S", "S", "S", "S", "Zr", "Zr", "S", "S", "S", "Zr", "Zr", "Zr", "Zr", "Zr", "Zr", "Rh", "Rh", "Rh", "Rh", "Zr", "Zr", "Zr", "Zr", "Zr", "Zr", "Zr", "Zr", "Rh", "Rh", "Rh", "Rh", "Zr", "Zr", "Zr", "Zr", "Zr", "Zr", "Zr", "Zr", "Rh", "Rh", "Rh", "Rh", "Zr", "Zr", "Zr", "Zr", "Zr", "Zr", "Zr", "Zr", "Rh", "Rh", "Rh", "Rh", "Zr", "Zr"], "cartesian_positions_angstrom": [[-4.305, 6.526, -17.229], [-8.282, 2.752, -16.969], [-7.273, -4.812, -16.369], [-7.729, 0.103, -16.24], [-5.137, 1.331, -16.183], [-1.11, 4.71, -16.264], [-0.452, -0.002, -16.223], [-3.086, -1.232, -16.119], [-3.699, 3.62, -16.157], [-4.653, -3.46, -16.115], [-2.143, 8.184, -15.308], [-6.34, 4.528, -15.238], [-3.363, 5.832, -15.082], [-2.099, 1.724, -14.588], [-6.468, -2.117, -14.439], [-8.798, -0.87, -14.335], [-8.458, -3.969, -14.2], [-9.453, 4.009, -13.937], [-7.219, 1.314, -13.788], [-1.581, -0.986, -13.82], [-5.199, 7.235, -13.766], [-5.669, -4.498, -13.766], [-4.941, 2.748, -13.69], [-4.27, -0.02, -13.549], [-2.371, 4.708, -13.037], [-9.589, 1.81, -12.817], [-4.86, 4.989, -12.533], [-6.396, -0.62, -12.206], [-2.857, 2.369, -12.2], [-2.724, -1.927, -11.909], [-6.662, -5.61, -11.82], [-6.654, 3.269, -11.476], [-0.951, 0.308, -11.434], [-5.274, -3.06, -11.428], [-8.88, -0.868, -11.156], [-3.324, 6.869, -11.07], [-8.63, -3.699, -11.027], [-4.161, 0.022, -9.064], [-0.122, 0.013, -9.006], [-6.221, -3.488, -9.016], [-6.299, 3.571, -8.95], [-8.353, 0.012, -8.826], [-2.014, 3.563, -8.859], [-4.147, 7.174, -8.704], [-4.147, 2.324, -8.111], [-8.425, 2.447, -8.096], [-6.312, 5.97, -8.088], [-2.221, -1.166, -8.057], [-6.153, -1.079, -8.061], [-8.298, -4.859, -8.012], [-2.029, 5.916, -7.988], [-8.341, -4.816, -5.5], [-2.085, 6.019, -5.5], [-6.256, -1.204, -5.5], [-8.341, 2.408, -5.5], [-2.085, -1.204, -5.5], [-4.17, 2.408, -5.5], [-6.256, 6.019, -5.5], [-6.256, -3.612, -4.666], [-8.341, 0.0, -4.666], [-4.17, 0.0, -4.666], [-6.256, 3.612, -4.666], [0.0, 0.0, -4.666], [-2.085, 3.612, -4.666], [-4.17, 7.223, -4.666], [-6.256, -3.612, -2.112], [-8.341, 0.0, -2.112], [-4.17, 0.0, -2.112], [-6.256, 3.612, -2.112], [0.0, 0.0, -2.112], [-2.085, 3.612, -2.112], [-4.17, 7.223, -2.112], [-8.341, -4.816, -1.277], [-2.085, 6.019, -1.277], [-6.256, -1.204, -1.277], [-8.341, 2.408, -1.277], [-2.085, -1.204, -1.277], [-4.17, 2.408, -1.277], [-6.256, 6.019, -1.277], [-8.341, -4.816, 1.277], [-2.085, 6.019, 1.277], [-6.256, -1.204, 1.277], [-8.341, 2.408, 1.277], [-2.085, -1.204, 1.277], [-4.17, 2.408, 1.277], [-6.256, 6.019, 1.277], [-6.256, -3.612, 2.112], [-8.341, 0.0, 2.112], [-4.17, 0.0, 2.112], [-6.256, 3.612, 2.112], [0.0, 0.0, 2.112], [-2.085, 3.612, 2.112], [-4.17, 7.223, 2.112], [-6.256, -3.612, 4.666], [-8.341, 0.0, 4.666], [-4.17, 0.0, 4.666], [-6.256, 3.612, 4.666], [0.0, 0.0, 4.666], [-2.085, 3.612, 4.666], [-4.17, 7.223, 4.666], [-8.341, -4.816, 5.5], [-2.085, 6.019, 5.5], [-6.256, -1.204, 5.5], [-8.341, 2.408, 5.5], [-2.085, -1.204, 5.5], [-4.17, 2.408, 5.5], [-6.256, 6.019, 5.5], [-8.302, -4.832, 8.003], [-2.193, 6.135, 8.043], [-2.089, -1.257, 8.061], [-8.419, 2.534, 8.039], [-6.174, 5.992, 8.078], [-6.374, -1.264, 8.044], [-4.196, -0.088, 8.634], [-8.423, 0.106, 8.694], [-4.12, 2.447, 8.239], [-0.098, 0.07, 9.088], [-1.937, 3.747, 8.82], [-6.221, -3.745, 8.872], [-6.328, 3.627, 8.96], [-4.218, 7.258, 9.202], [-1.6, 1.094, 11.107], [-9.05, -3.019, 11.095], [-5.203, 0.155, 11.092], [-8.541, 0.714, 11.251], [-5.097, -3.029, 11.174], [-3.761, 4.894, 11.22], [-7.193, -1.502, 11.604], [-3.797, 2.214, 11.386], [-6.887, -5.944, 11.501], [-3.944, 8.637, 11.741], [-6.436, 3.241, 11.549], [-9.984, 2.672, 12.239], [-5.296, 6.549, 12.443], [-8.613, -4.752, 12.967], [-4.279, -1.185, 13.11], [-2.117, 5.058, 13.184], [-6.47, 1.291, 13.129], [-4.816, 3.897, 13.225], [-5.927, -3.719, 13.256], [-1.937, 0.076, 13.176], [-9.123, 0.049, 13.395], [-7.601, 4.455, 13.684], [-3.371, 8.153, 14.224], [-3.336, 1.941, 14.634], [-7.412, -1.785, 14.725], [-4.476, -3.337, 15.469], [-8.71, -6.904, 15.432], [-8.65, 1.629, 15.467], [-4.434, 5.177, 15.545], [-1.838, 6.27, 15.665], [-6.042, 2.757, 15.442], [-7.114, -4.597, 15.481], [-2.95, -0.878, 15.558], [-5.464, 0.056, 16.165], [-1.283, 3.617, 16.221], [-7.804, 4.387, 16.976], [-3.66, 7.978, 17.231], [-4.664, 2.84, 17.797], [-8.805, -0.745, 17.826], [-6.724, -3.252, 17.79], [-2.597, 0.434, 17.825], [-8.378, -5.585, 17.785], [-4.246, -1.85, 17.838], [-7.208, 1.609, 17.752], [-3.053, 5.142, 17.867], [-5.759, 6.13, 18.458], [-9.835, 2.528, 18.545], [-5.912, -0.3, 19.34], [-1.72, 3.227, 19.387], [-2.775, -1.917, 20.149], [-6.919, -5.492, 20.094], [-6.934, 3.015, 20.135], [-2.798, 6.579, 20.112], [-8.438, 0.583, 20.106], [-4.378, 4.167, 20.104], [-5.476, -2.912, 20.12], [-1.186, 0.468, 20.06], [-3.888, 1.417, 20.911], [-8.087, -2.235, 20.952]]}}], "notes_on_the_results": {"notes": ["in cells 1, 2 and 3 the two interfaces together are rich in the semiconductor's anions, as the search could choose among a face's endings and add atoms; a real contact with fewer to draw on could have another barrier", "at electron barriers under 0.18 eV the Fermi level is inside r²SCAN's own conduction band, whose electrons may hold the barrier up", "in all of its cells the two crystals have mixed, so the interface isn't abrupt: the barrier there is that of the mixed layer found, and not of the contact's own crystal and face, and the interface energy includes the heat of that reaction, as far as this thin cell and short search let it go", "the search could add or remove atoms at the chemical potentials given, as if from a reservoir, and the interface energy includes what that gained; had the two crystals been their only source, with pure elements left over, the same cells would give −0.15 J/m², or less if those elements reacted in turn", "the calculated gap is 0.2 to 0.4 eV narrower than the measured one"]}, "run_times": ["structure search with the learned potential PET-MAD, 3 runs (152 to 180 atoms): 966 to 1,337 s each on 16 vCPUs (AMD EPYC).", "r²SCAN relaxation in our DFT code, 3 runs (152 to 180 atoms): 363 to 538 s each on 16 vCPUs (AMD EPYC).", "r²SCAN single point in our DFT code (152 atoms): 802 s on 60 vCPUs (Intel Xeon).", "r²SCAN single point in our DFT code, 2 runs (172 to 180 atoms): 251 to 370 s each on 60 vCPUs (Intel Xeon)."]}